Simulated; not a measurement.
{"formula": "C18H18N2O8", "space_group": "P-1", "property": "orbital make-up of the electronic states", "method": {"name": "r²SCAN+rVV10, with Löwdin's projections of the states", "program": "our DFT code", "known_error": "In our tests on 61 crystals, our DFT code and VASP agreed within 0.05 eV on a centre and 1 point on a share nine times in ten, but another choice of orbitals often changes a share by 10 to 60% of itself, and typically moves a centre by 0.1 eV, or by 0.3 for an early metal's d and 0.7 for a metal's p."}, "notes": ["Our DFT code projects the states on free atoms' orbitals, made orthogonal by Löwdin's method, and our own script averages over energy, so counts and shares are approximate.", "A shell's centre is the mean energy of the middle 80% of its filled states, over all its element's atoms, and its marks are the means around their 10% and 90% points. Its count includes its share of the bonds, so a formally empty shell has one too.", "What a shell has below the lowest energy that is counted, as in the 2s bands of N, O and F, is left out, so its count can be short.", "Energies are from the valence-band top, and states are counted down to −12 eV. A shell may have gaps between its marks, so its centre is a mean and needn't be a level. Weight in a distant band can pull a mark far out, and the centre too.", "The shares of the highest filled and the lowest empty state are means over any states that are degenerate with them. Those within 0.3 eV can differ, since a flatter band nearby can outweigh that state.", "The rest of the states lies in shells that aren't named, such as most elements' outer s, or in no orbital, as between the atoms.", "The remaining notes are on the crystal's structure and ground state.", "The gap in r²SCAN+rVV10 is typically 20 to 30% too narrow, by our tests."], "values": {"filled_shells": {"C 2p": {"electrons_per_atom": 2.6, "centre_eV": -4.68, "lower_mark_eV": -9.1, "upper_mark_eV": -1.0}, "H 1s": {"electrons_per_atom": 0.6, "centre_eV": -5.43, "lower_mark_eV": -9.7, "upper_mark_eV": -2.3}, "O 2p": {"electrons_per_atom": 4.7, "centre_eV": -3.33, "lower_mark_eV": -7.8, "upper_mark_eV": -0.4}, "N 2p": {"electrons_per_atom": 3.6, "centre_eV": -4.06, "lower_mark_eV": -9.7, "upper_mark_eV": -0.7}}, "shares_within_0.3_eV_of_the_valence_band_top_percent": {"O 2p": 77, "C 2p": 17, "H 1s": 2, "the rest": 4}, "shares_within_0.3_eV_of_the_conduction_band_bottom_percent": {"C 2p": 70, "N 2p": 26, "the rest": 3}, "shares_of_the_highest_filled_state_percent": {"O 2p": 73, "C 2p": 22, "H 1s": 2, "the rest": 3}, "shares_of_the_lowest_empty_state_percent": {"C 2p": 71, "N 2p": 25, "H 1s": 1, "the rest": 4}}, "structure": {"cell": {"a": 5.387, "b": 6.792, "c": 11.739, "alpha": 74.96, "beta": 82.71, "gamma": 76.67}, "sites": [["C", "2i", 0.0368, 0.22, 0.0034], ["C", "2i", 0.0764, 0.6182, 0.1859], ["C", "2i", 0.1442, 0.9711, 0.4791], ["C", "2i", 0.1791, 0.9897, 0.3461], ["C", "2i", 0.1947, 0.6879, 0.9483], ["C", "2i", 0.2525, 0.7544, 0.5498], ["C", "2i", 0.3117, 0.5189, 0.1451], ["C", "2i", 0.3758, 0.5524, 0.0234], ["C", "2i", 0.4439, 0.8969, 0.3018], ["H", "2i", 0.0222, 0.5965, 0.2799], ["H", "2i", 0.0451, 0.914, 0.3191], ["H", "2i", 0.134, 0.1532, 0.2981], ["H", "2i", 0.1818, 0.1156, 0.0594], ["H", "2i", 0.23, 0.7224, 0.8531], ["H", "2i", 0.2452, 0.0752, 0.5028], ["H", "2i", 0.269, 0.4673, 0.5585], ["H", "2i", 0.3367, 0.1419, 0.8413], ["H", "2i", 0.4412, 0.4198, 0.2096], ["O", "2i", 0.193, 0.6058, 0.5105], ["O", "2i", 0.369, 0.721, 0.6375], ["O", "2i", 0.391, 0.2146, 0.6328], ["O", "2i", 0.4798, 0.9438, 0.1868], ["N", "2i", 0.0952, 0.2534, 0.8867]], "relaxed_in": "r²SCAN+rVV10", "starting_structure": "a measured one from the Crystallography Open Database"}, "ground_state": {"method": "r²SCAN+rVV10", "program": "our DFT code", "energy_above_hull_meV_per_atom": 178, "magnetic_order": "none"}, "run_times": {"this_property": ["Our DFT code, r²SCAN+rVV10 single point with density of states (46 atoms, 60 k-points, 495-point k-mesh for the density of states): 87 s on 16 vCPUs (AMD EPYC)."]}}